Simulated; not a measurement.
{"formula": "Ga4SbAs3", "space_group": "P-43m", "property": "lattice thermal conductivity", "of": {"temperature_K": 300}, "method": {"name": "the phonons' Boltzmann equation with three-phonon, four-phonon and isotope scattering, and wave-like tunnelling between branches, on forces from r²SCAN+rVV10", "program": "The DFT code, phono3py 4.13 and FourPhonon 1.3, with our own scripts for the force constants", "known_error": "In our test of r²SCAN near 300 K on 44 crystals that are bonded in three dimensions, it lay typically 13% above single crystals' measured values and 50% above polycrystals', and one in ten was off by a factor of 2."}, "notes": ["The conductivity is the ordered model's. Scattering by disorder is left out, so the disordered alloy's may be several times lower, above all where it mixes unlike masses.", "The conductivity is a mean over directions, for the perfect lattice as it is at 0 K, whether or not that survives to this temperature.", "The force constants were fitted to the forces in 78 randomly displaced supercells, with Born charges found by perturbation theory with r²SCAN.", "The strongest bonds set the cubic forces' share, which says little of a loosely held atom.", "The carriers' medians are weighted by the heat that each mode carries, and that of the free path needn't be the product of the other two. These medians follow whichever modes still carry the heat, so more scattering can raise them.", "Branches are counted from the lowest at each wavevector.", "The phonons' mesh has 1,331 wavevectors, and a listed mode's share of the heat is that of all its equivalent wavevectors together. The modes nearest Γ also stand for the longer waves that the mesh misses, so their shares, and those of the lowest frequencies, depend on the mesh.", "Tunnelling between branches is in the conductivity, and is left out of the shares of the heat and of the medians. Tunnelling isn't calculated again for any figure in grains, with one isotope or without four-phonon scattering.", "The grains' walls are taken to scatter every phonon.", "Wavevectors q are in the reciprocal axes of the conventional cell.", "The values leave out spin–orbit coupling.", "The remaining notes are on the crystal's structure and ground state.", "The ground state's two gaps alone don't show whether spin–orbit coupling has inverted the bands.", "With spin–orbit coupling a gap in r²SCAN+rVV10 is usually too narrow, unless the bands are inverted, so it needn't be nearer the real one than the gap without."], "caution": "The crystal's structure or ground state is in some doubt; see the notes after the results.", "structure": {"cell": {"a": 5.764}, "sites": [["Ga", "4e", 0.2584, 0.2584, 0.2584], ["Sb", "1a", 0, 0, 0], ["As", "3c", 0, 0.5, 0.5]], "relaxed_in": "r²SCAN+rVV10", "starting_structure": "an ordered model of a disordered alloy, made by putting other elements into a structure from the Materials Project or the Crystallography Open Database and relaxing it with the learned potential PET-OMat"}, "values": {"conductivity_W_per_m_K": 29, "isotopically_pure_conductivity_W_per_m_K": 29, "conductivity_in_100_nm_grains_W_per_m_K": 11, "lattice_thermal_diffusivity_mm2_per_s": 18, "isochoric_heat_capacity_MJ_per_m3_K": 1.62, "heat_carriers": {"median_free_path_nm": 240, "median_speed_km_per_s": 2.5, "median_lifetime_ps": 110, "percent_of_heat_capacity_that_carries_half_the_heat": 1.7}, "frequency_below_which_heat_is_carried_cm-1": {"50%": 51, "90%": 118}, "percent_of_heat_by_frequency_cm-1": {"0 to 20": 7, "20 to 40": 25, "40 to 60": 31, "60 to 80": 15, "80 to 100": 8, "100 to 120": 6, "120 to 140": 3, "140 to 160": 1, "over 160": 4}, "percent_of_heat_by_branch": {"1": 27, "2": 23, "3": 22, "4": 1, "5": 2, "6": 3, "7 to 24": 21}, "modes_that_carry_the_most_heat": [{"branch": 3, "at": "q = (1/11, 0, 0)", "equivalent_wavevectors": 6, "frequency_cm-1": 24, "speed_km_per_s": 4.5, "lifetime_ps": 440, "percent_of_heat": 5.5}, {"branch": 3, "at": "q = (1/11, 1/11, 0)", "equivalent_wavevectors": 12, "frequency_cm-1": 36, "speed_km_per_s": 4.7, "lifetime_ps": 190, "percent_of_heat": 4.7}, {"branch": 3, "at": "q = (2/11, 1/11, 0)", "equivalent_wavevectors": 24, "frequency_cm-1": 55, "speed_km_per_s": 4.3, "lifetime_ps": 110, "percent_of_heat": 3.4}, {"branch": 1, "at": "q = (1/11, 1/11, 0)", "equivalent_wavevectors": 12, "frequency_cm-1": 17, "speed_km_per_s": 2.2, "lifetime_ps": 590, "percent_of_heat": 3.1}, {"branch": 1, "at": "q = (2/11, 1/11, 0)", "equivalent_wavevectors": 24, "frequency_cm-1": 29, "speed_km_per_s": 2.7, "lifetime_ps": 220, "percent_of_heat": 2.7}, {"branch": 2, "at": "q = (1/11, 0, 0)", "equivalent_wavevectors": 6, "frequency_cm-1": 16, "speed_km_per_s": 3.0, "lifetime_ps": 390, "percent_of_heat": 2.2}, {"branch": 1, "at": "q = (1/11, 0, 0)", "equivalent_wavevectors": 6, "frequency_cm-1": 16, "speed_km_per_s": 3.0, "lifetime_ps": 390, "percent_of_heat": 2.2}, {"branch": 2, "at": "q = (1/11, 1/11, 0)", "equivalent_wavevectors": 12, "frequency_cm-1": 23, "speed_km_per_s": 3.1, "lifetime_ps": 210, "percent_of_heat": 2.2}], "heat_capacity_weighted_anharmonic_linewidth_percent_of_frequency": 0.58, "cubic_forces_at_classical_thermal_displacements_percent_of_harmonic": 17, "four_phonon_percent_of_heat_carrying_phonons_scattering": 11, "tunnelling_percent_of_conductivity": 1}, "ground_state": {"method": "r²SCAN+rVV10", "program": "dft", "energy_above_hull_meV_per_atom": 29, "magnetic_order": "none"}, "notes_on_the_results": {"notes": ["The conductivity would be 13% higher without four-phonon scattering, and 2% lower in the relaxation-time approximation.", "Our own correction for the longest sound waves, which phono3py's mesh samples poorly, gives 9% of the conductivity.", "A separate calculation of its harmonic spectrum, by frozen waves, found no imaginary mode at its own wavevectors.", "The remaining notes are on the crystal's structure and ground state.", "In r²SCAN+rVV10, a gap as narrow as this crystal's is often half the real one, or less."]}, "run_times": {"this_property": ["Drawing of randomly displaced supercells: 1 s on 4 vCPUs (AMD EPYC).", "r²SCAN+rVV10 single point, 82 runs: from 10 s (24 atoms, 3×3×3 k-mesh) to 1.7 min (40 atoms, 72 k-points) on 16 vCPUs, summing to 31 min.", "r²SCAN DFPT permittivity and Born charges with their ground state (8 atoms, 256 k-points, 256-point k-mesh for the density and further k-points of its own for the field's response): 22 s on 16 vCPUs (AMD EPYC).", "phono3py and FourPhonon, phonon Boltzmann transport with three-phonon scattering and randomly sampled four-phonon processes, after a fit of force constants to given forces (8 atoms, 1,331 three-phonon q-points): 62 s on 16 vCPUs (Intel Xeon).", "Together these used 8.7 vCPU-hours."]}}